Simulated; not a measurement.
{"formula": "MnPt2Ga2", "space_group": "Pmmn", "property": "magnetic ground state among collinear orders", "method": {"name": "r²SCAN", "program": "dft", "known_error": "On metals of V to Ni other than oxides and halides in our tests, it told rightly whether a magnet has a net moment or is an antiferromagnet in 82 of 96, made strong magnets' net moments 14% too large on average, and gave moments to 13 of 22 that have no magnetic order. Its competing phases and elements may have used any of our builds. Put on one zero, their energies agreed within 0.13 meV per atom in nine of ten, but about one magnetic run in fifty ended in another state."}, "notes": ["The moments are spins alone, and a site's is that within a sphere whose radius is about 0.4 of its atom's shortest bond.", "A label such as Pt1 counts that element's sites, in the structure's order.", "The values with spin–orbit coupling rest on a further run, with no atom moved and the spins started along c. All the others leave it out.", "The polarisation is averaged over about 0.1 eV.", "Moments that are too large can reverse the polarisation's sign, as they do in iron.", "In our tests r²SCAN made most magnetic metals' net moments too large, a few by over half. A weak moment can be several times too large, and even a large one may not be real."], "caution": "Some of these results are doubtful; see the notes after them.", "structure": {"origin_choice": 2, "cell": {"a": 4.05, "b": 4.238, "c": 9.553}, "sites": [["Mn", "2a", 0.25, 0.25, 0.1838], ["Pt", "2b", 0.25, 0.75, 0.3429], ["Pt", "2b", 0.25, 0.75, 1], ["Ga", "2a", 0.25, 0.25, 0.4912], ["Ga", "2a", 0.25, 0.25, 0.8226]], "relaxed_in": "r²SCAN", "starting_structure": "a calculated one from the Alexandria database"}, "values": {"magnetic_order": "ferromagnetic", "kind_of_order_is_decided_in_this_method": true, "net_moment_μB_per_formula_unit": 4.3, "magnetisation_T": 0.61, "site_moments_μB": {"Mn": 4.02, "Pt1": 0.06, "Pt2": 0.22}, "spin_polarisation_at_fermi_level_percent": 11, "with_spin_orbit": {"sizes_of_spin_moments_μB": {"Mn": 4.0, "Pt": {"from": 0.05, "to": 0.22}}, "net_spin_moment_μB_per_formula_unit": 4.23}, "without_it_on_the_same_k_points": {"sizes_of_spin_moments_μB": {"Mn": 4.01, "Pt": {"from": 0.05, "to": 0.23}}, "net_spin_moment_μB_per_formula_unit": 4.24}, "list_of_orders": [{"order": "parallel spins", "energy_meV_per_magnetic_atom": 0}, {"order": "spins opposed in none of the Mn–Mn pairs at 4.05 Å, none at 4.24 Å, none at 4.57 Å and all at 6.71 Å", "energy_meV_per_magnetic_atom": 9.2}, {"order": "spins opposed in none of the Mn–Mn pairs at 4.05 Å, none at 4.24 Å, all at 4.57 Å and none at 6.71 Å", "energy_meV_per_magnetic_atom": 13.7}, {"order": "spins opposed in none of the Mn–Mn pairs at 4.05 Å, all at 4.24 Å, half at 4.57 Å and half at 6.71 Å", "energy_meV_per_magnetic_atom": 17.4}, {"order": "spins opposed in all of the Mn–Mn pairs at 4.05 Å, all at 4.24 Å, half at 4.57 Å and half at 6.71 Å", "energy_meV_per_magnetic_atom": 18.2}]}, "ground_state": {"method": "r²SCAN", "program": "dft", "energy_above_hull_meV_per_atom": 51}, "notes_on_the_results": {"notes": ["By their coarse meshes of k-points, the list's energies can be several meV off.", "This is the lowest state found from eight collinear starts. The list's distances and energies, per Mn, are from rougher runs with fewer k-points, on the structure relaxed from parallel spins. With the two compared states relaxed and with the full k-points, the best other state lies 7.4 meV per Mn higher. The list leaves out further states, from +25 up."]}}